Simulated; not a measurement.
{"formula": "Ag2GeF6", "space_group": "P2_1/c", "property": "Seebeck coefficient against doping and temperature", "of": {"carriers": "holes"}, "method": {"name": "Boltzmann equation at a constant relaxation time, on HSE06's bands with spin–orbit coupling, as our own script fitted them to its levels and r²SCAN's", "program": "The DFT code and BoltzTraP2 26.3.1", "known_error": "In our only tests with gaps over 1 eV in r²SCAN, on three oxides and TiCoSb, whose gaps reach 2.2 eV, it fell short of all 14 measured coefficients, typically by a third."}, "notes": ["BoltzTraP2 interpolated the bands from 128 k-points that symmetry leaves distinct, and misses further points near the edges by about 1 meV.", "Each mass is that of one parabolic band with as many holes and the same conductivity or Seebeck coefficient.", "The values without an axis are for grains of all orientations side by side. In so low a symmetry the axes are the conductivity's principal ones, which are found anew at each doping and temperature.", "While one sign of carrier conducts, the coefficient depends on how the relaxation time changes with energy, and not on its length. The second set of values has scattering in proportion to the density of states, which in doped crystals missed measurements by more, nearly always falling short, and sometimes had the wrong sign.", "Doping only moves the Fermi level in the static crystal's bands, which is crude at 10²¹ per cm³. Phonon drag and polarons are left out, and whether the crystal can be so doped or so heated isn't calculated.", "The remaining notes are on the crystal's structure and ground state.", "The crystal lies 6 meV per atom above another structure of this formula, one from Alexandria in space group P2_1/c too but with its atoms arranged differently.", "r²SCAN puts Cu's and Ag's filled d levels too high, so such a compound's gap is typically 1 to 2 eV too narrow, and can close."], "caution": "Some of these results are doubtful; see the notes after them.", "structure": {"cell": {"a": 5.76, "b": 5.705, "c": 9.539, "beta": 125.2}, "sites": [["Ag", "4e", 0.2754, 0.0441, 0.761], ["Ge", "2a", 0, 0, 0], ["F", "4e", 0.1223, 0.0342, 0.2206], ["F", "4e", 0.2257, 0.7463, 0.0575], ["F", "4e", 0.2872, 0.1852, 0.0399]], "relaxed_in": "r²SCAN", "starting_structure": "a calculated one from the Alexandria database"}, "values": {"net_doping_per_cm3": [1e+18, 1e+19, 1e+20, 1e+21], "seebeck_coefficient_microvolt_per_K": {"300 K": [811, 613, 415, 219], "600 K": [886, 688, 489, 292], "900 K": [926, 727, 529, 331]}, "seebeck_coefficient_with_scattering_by_density_of_states_microvolt_per_K": {"300 K": [756, 558, 360, 164], "600 K": [848, 650, 452, 254], "900 K": [900, 701, 503, 306]}, "seebeck_coefficient_by_axis_microvolt_per_K": {"best conducting": {"300 K": [812, 613, 415, 216], "600 K": [908, 709, 511, 314], "900 K": [944, 745, 547, 349]}, "second": {"300 K": [814, 615, 418, 225], "600 K": [862, 663, 465, 265], "900 K": [894, 696, 497, 298]}, "third": {"300 K": [805, 607, 408, 212], "600 K": [886, 688, 490, 293], "900 K": [936, 738, 540, 343]}}, "conductivity_over_relaxation_time_1e18_per_ohm_m_s": {"300 K": [0.00057, 0.0057, 0.056, 0.5], "600 K": [0.00025, 0.0025, 0.025, 0.24], "900 K": [0.00017, 0.0017, 0.017, 0.16]}, "conductivity_over_relaxation_time_by_axis_1e18_per_ohm_m_s": {"best conducting": {"300 K": [0.00073, 0.0072, 0.072, 0.65], "600 K": [0.00033, 0.0033, 0.033, 0.32], "900 K": [0.00024, 0.0024, 0.024, 0.24]}, "second": {"300 K": [0.00066, 0.0066, 0.065, 0.58], "600 K": [0.00029, 0.0029, 0.029, 0.28], "900 K": [0.00017, 0.0017, 0.017, 0.16]}, "third": {"300 K": [0.00032, 0.0032, 0.032, 0.27], "600 K": [0.00014, 0.0014, 0.014, 0.13], "900 K": [9.4e-05, 0.00094, 0.0094, 0.092]}}, "fermi_level_below_the_valence_band_top_eV": {"300 K": [-0.2, -0.14, -0.08, -0.02], "600 K": [-0.46, -0.34, -0.22, -0.1], "900 K": [-0.73, -0.56, -0.38, -0.2]}, "conductivity_mass_in_electron_masses": {"300 K": [50, 50, 50, 56], "600 K": [110, 110, 110, 120], "900 K": [170, 170, 170, 170]}, "seebeck_mass_in_electron_masses": {"300 K": [12, 12, 12, 11], "600 K": [10, 10, 10, 10], "900 K": [9.5, 9.5, 9.5, 9.3]}, "highest_power_factor_over_relaxation_time_1e10_W_per_m_K2_s": {"300 K": 2.4, "600 K": 2.1, "900 K": 1.8}, "doping_at_that_power_factor_per_cm3": {"300 K": 1e+21, "600 K": 1e+21, "900 K": 1e+21}, "seebeck_coefficient_at_that_power_factor_microvolt_per_K": {"300 K": 219, "600 K": 292, "900 K": 331}, "gap_of_these_bands_eV": 4.11}, "ground_state": {"method": "r²SCAN", "program": "dft", "energy_above_hull_meV_per_atom": 6, "magnetic_order": "none"}, "notes_on_the_results": {"notes": ["The holes are so heavy that they may hop rather than move in bands, which the calculation assumes.", "The bands are r²SCAN's, corrected by a fit to HSE06's own levels at 38 k-points. Near the edges the fit misses a point that is left out of it by about 1 meV, on average.", "The bands have a gap of 4.11 eV, against a gap of 2.54 eV in r²SCAN with spin–orbit coupling.", "Within 0.3 eV of their top, the valence bands have maxima at the zone-boundary point k = (0.5, 0, 0) (one valley), at the zone-boundary point k = (0.5, 0, −0.5) (one valley, 0.04 eV lower), at the zone-boundary point k = (0, 0.5, 0.5) (one valley, 0.08 eV lower), at the zone-boundary point k = (0, 0, 0.5) (one valley, 0.11 eV lower) and further off at other points. Here k is in the reciprocal axes of the conventional cell. Valleys with a barrier of under 15 meV between them count as one.", "The highest power factor is sought among the dopings of 10¹⁷ to 10²¹ per cm³ that give the coefficient the carriers' own sign, and leave the Fermi level within 0.5 eV of the gap. At 300, 600 and 900 K it is still rising at one of those limits."]}, "run_times": {"this_property": ["r²SCAN+SOC single point with band energies, 4 runs (18 atoms, 36 k-points): from 20 s (bands at 80 k-points) to 44 s (bands at 48 k-points) on 16 vCPUs, summing to 2.1 min.", "Gaussian-process model of a hybrid's correction to the bands, 3 runs: 1 to 3 s each on 4 vCPUs (Intel Xeon), summing to 6 s.", "HSE06+SOC single point with band energies, 4 runs (18 atoms, 18 k-points, light settings): from 46 s to 1.9 min (both of those: bands at 9 k-points) on 32 vCPUs, summing to 5.0 min.", "BoltzTraP2, band interpolation and Boltzmann transport (18 atoms, 22 bands, 128 irreducible k-points): 13 s on 4 vCPUs (Intel Xeon).", "BoltzTraP2, band interpolation and search for valleys (18 atoms, 22 bands, 128 irreducible k-points): 5 s on 4 vCPUs (Intel Xeon).", "Together these used 3.3 vCPU-hours."]}}